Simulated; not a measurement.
{"formula": "K2CeNpN4", "space_group": "P2/m", "property": "Mössbauer parameters", "of": {"nucleus": "237Np"}, "method": {"name": "r²SCAN", "program": "dft", "known_error": "In our tests its isomer shifts missed 6 measured ones by 6 mm/s on average, of a range of 92."}, "notes": ["The parameters are for atoms at rest. They are calculated with harder PAW data than usual. Velocities are for the γ ray of 59.54 keV. The coupling is eQVzz, for the ground level's tabulated quadrupole moment Q of +3886 mb (Stone, IAEA, INDC(NDS)-0833, 2021).", "The isomer shift is against NpAl₂, from the density at the nucleus by a straight line that is fitted to the measured shifts of 6 sites. So few sites, of which only one is in a metal, make the known error itself unsure. The one of Np(VI) was missed by 16 mm/s when it was left out of the fit. We haven't compared this nucleus's calculated couplings with measured ones.", "Spin–orbit coupling is left out, which can move the gradients at and beside Ce and Np. In our tests it moved some heavy elements' by next to nothing, and Bi's in Bi₂Se₃ by over half.", "The gradients are those of the magnetic state, whose order, uneven filling of the orbitals or slight distortion can give a site a gradient or an asymmetry that the structure's symmetry forbids.", "The remaining notes are on the crystal's structure and ground state.", "A partly filled 5f shell has several states in r²SCAN, and a calculation can end in one that is up to 0.1 eV per atom above the lowest, with another gap and another ranking of the magnetic orders.", "The ground state's moments on neptunium are the spins alone, without the orbital moments that spin–orbit coupling brings. The real moments on neptunium, and their order, may be quite different, or they may vanish.", "r²SCAN puts the filled 5f levels of neptunium too high and the empty ones too low, so the real gap may be much wider than r²SCAN's.", "With spin–orbit coupling a gap in r²SCAN is usually too narrow, so it needn't be nearer the real one than the gap without.", "r²SCAN can choose the wrong magnetic order, or give one to a crystal that really has none."], "values": {"sites": {"Np": {"isomer_shift_mm_per_s": -44, "quadrupole_coupling_mm_per_s": null}}}, "structure": {"cell": {"a": 6.075, "b": 3.593, "c": 6.635, "beta": 107.26}, "sites": [["K", "1a", 0, 0, 0], ["K", "1e", 0.5, 0.5, 0], ["Ce", "1f", 0, 0.5, 0.5], ["Np", "1g", 0.5, 0, 0.5], ["N", "2m", 0.2562, 0, 0.6605], ["N", "2n", 0.2907, 0.5, 0.3359]], "relaxed_in": "r²SCAN", "starting_structure": "a calculated one from the Alexandria database"}, "ground_state": {"method": "r²SCAN", "program": "dft", "energy_above_hull_meV_per_atom": 0, "magnetic_order": "antiferromagnetic"}, "notes_on_the_results": {"notes": ["At Np the calculation gives a quadrupole coupling eQVzz of +131.38 mm/s, from Vzz = +67.1 at 61° to its shortest bond (to N) and η = 0.64, with Vzz in 10²¹ V/m².", "No quadrupole coupling is given as a value, since the f shell may be partly filled, and this calculation can't be relied on for which of its orbitals are filled.", "No hyperfine field is given, since at Np it usually comes mostly from the 5f electrons' orbital moment, which needs spin–orbit coupling."]}, "run_times": {"this_property": ["r²SCAN single point with electric field gradients (16 atoms, 147 k-points, spin-polarised, 800 eV cutoff): 2.2 min on 16 vCPUs (Intel Xeon)."]}}